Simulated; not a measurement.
{"material": "amorphous Al₈₀Mg₁₅Si₅ oxide", "family": "amorphous high-κ oxides", "design": {"base": "Al", "second": "Si", "second_percent": 5, "third": "Mg", "third_percent": 15, "fourth": null, "fourth_percent": 0, "nitrogen": 0}, "nominal_atomic_percent": {"Al": 32.65, "Mg": 6.12, "O": 59.18, "Si": 2.04}, "method": "One cell of this glass, which learned potentials quenched from the melt and DFT then relaxed. One cell's values scatter about the glass's. Springs kept the hot anions from pairing. So fast a quench leaves more disorder than a real glass has, and the composition may really crystallise or unmix. VASP then calculated the cells in r²SCAN+rVV10 at one k-point, without spin. A cell counts as relaxed if no force is over 0.15 eV/Å. A learned potential proposes how the ions follow a strain or a field, and directions in which it slides are pinned. That can leave one cell's modulus a fifth too high. The moduli are Voigt's averages, an upper bound. Neighbours are counted within 1.32 times the cation's usual distance to its three nearest anions, and their means are over the cations. The mean bond length averages each kind of bond's median. The formation energy is from the elements' crystals and molecules, whose runs had their own cutoff and k-meshes, with no correction. The electrons' responses are plain r²SCAN's. The spectrum is of independent electrons on a finer mesh, with the empty bands raised by HSE06's shift. Tauc's line is fitted where α is 30,000 to 200,000 per cm, and no gap is given where it ends well below the cells' lowest transitions. The index is at 633 nm, from ε∞ in a finite field, with that spectrum's dispersion.", "check_against_measurements": {"summary": "Against measurements on dense films and bulk glasses of oxides and oxynitrides, this method's mean error, and its root-mean-square error in a change, were: density 1% low and 5% (45 cases); Young's modulus 18% low and 21% (29 cases); index 1% high and 3% (34 cases); dielectric constant κ 3% low and 37% (76 cases); Tauc gap 13% low and 23% (31 cases, and 1 with no value). Over amorphous materials of all sorts, they were 1% high and 2% for 50 bond lengths, and 1% high and 13% for 53 coordination numbers. No formation energy or thermal conductivity was compared.", "properties": {"density": {"bar": "met", "least_change_taken_as_resolved": "12%"}, "Young's modulus": {"bar": "missed, with an error in a change of 21% (23% among films), against a bar of 11% and 64% for predicting no change", "least_change_taken_as_resolved": "26%"}, "refractive index": {"bar": "missed, with an error in a change of 4.1% among films, against a bar of 3.5% and 19% for predicting no change", "least_change_taken_as_resolved": "7%"}, "dielectric constant κ": {"bar": "missed, with an error in a change of 37% (45% among films), against a bar of 15% and 90% for predicting no change", "least_change_taken_as_resolved": "57%"}, "Tauc gap": {"bar": "missed, with an error in a change of 23%, against a bar of 9% and 39% for predicting no change", "least_change_taken_as_resolved": "26%"}, "mean bond length": {"bar": "missed, with an error in a change of 2.7% among films, against a bar of 2% and 22% for predicting no change", "least_change_taken_as_resolved": "4%"}, "mean coordination number": {"bar": "missed, with an error in a change of 13% (15% among films), against a bar of 10% and 69% for predicting no change", "least_change_taken_as_resolved": "17%"}}}, "atoms_in_the_cell": {"Al": 32, "Mg": 6, "O": 58, "Si": 2}, "density_g_per_cm3": 3.047, "youngs_modulus_gpa": 150.904, "mean_coordination": 4.475, "mean_bond_length_angstrom": 1.818, "formation_energy_ev_per_atom": -3.197, "bulk_modulus_gpa": 116.788, "shear_modulus_gpa": 58.734, "failures": [], "structure_from_the_learned_potential": {"cubic_cell_side_angstrom": 10.285, "positions_angstrom": {"Al": [[5.143, 8.829, 5.062], [5.42, 5.475, 8.511], [7.72, 4.301, 10.021], [0.115, 7.053, 6.945], [4.468, 8.155, 7.963], [1.703, 9.585, 8.297], [7.604, 0.64, 3.144], [6.987, 9.212, 9.681], [0.753, 2.087, 9.185], [0.542, 2.679, 5.937], [8.421, 6.011, 2.241], [4.354, 10.129, 10.188], [5.697, 2.75, 1.827], [4.97, 4.64, 4.031], [7.048, 6.269, 5.667], [9.081, 0.466, 5.761], [8.976, 4.626, 4.459], [1.695, 4.654, 8.047], [3.114, 0.812, 5.745], [3.48, 3.48, 5.877], [5.199, 2.141, 7.994], [1.332, 9.025, 5.227], [2.509, 1.573, 1.495], [7.47, 8.202, 7.223], [5.567, 5.775, 1.338], [6.036, 8.446, 2.22], [0.305, 1.331, 2.994], [2.88, 9.39, 2.772], [8.486, 1.678, 0.539], [9.343, 9.594, 8.703], [6.003, 1.64, 5.053], [2.884, 6.31, 10.238]], "Mg": [[3.607, 3.237, 9.917], [3.211, 6.393, 5.593], [0.043, 4.062, 1.359], [8.578, 8.168, 4.113], [1.657, 4.119, 3.654], [9.875, 6.791, 9.65]], "O": [[4.681, 8.643, 3.324], [5.716, 9.075, 0.568], [0.378, 5.771, 8.093], [4.064, 6.663, 8.843], [2.333, 4.717, 9.699], [8.498, 9.778, 7.177], [6.379, 6.421, 7.389], [4.077, 8.076, 6.272], [2.223, 2.396, 5.203], [9.179, 2.135, 6.743], [0.409, 8.347, 8.234], [0.249, 4.235, 5.115], [8.318, 8.127, 9.202], [6.05, 8.939, 8.199], [3.996, 6.392, 1.256], [7.445, 9.251, 2.836], [6.575, 2.14, 6.863], [8.904, 5.406, 0.48], [7.892, 3.869, 8.369], [6.802, 6.856, 1.947], [7.617, 0.853, 4.868], [1.903, 7.932, 2.962], [7.789, 4.238, 5.748], [8.702, 7.037, 6.55], [8.21, 6.224, 4.167], [2.616, 9.944, 4.427], [3.783, 1.985, 6.991], [4.895, 0.302, 5.386], [4.929, 3.791, 8.538], [1.136, 5.424, 2.311], [1.848, 10.135, 6.66], [6.162, 1.619, 3.061], [5.738, 4.418, 2.464], [3.62, 0.061, 1.441], [6.265, 5.335, 10.083], [6.797, 8.244, 5.483], [3.995, 2.691, 1.469], [8.158, 0.255, 9.86], [10.215, 1.489, 4.692], [9.753, 2.722, 10.218], [1.077, 3.015, 7.711], [8.871, 4.297, 2.752], [9.901, 9.312, 4.95], [1.226, 2.716, 2.331], [5.492, 6.003, 4.889], [1.397, 7.348, 5.787], [5.055, 3.146, 4.977], [1.346, 7.171, 0.424], [3.266, 4.778, 4.377], [3.337, 9.255, 8.945], [0.443, 0.381, 8.955], [7.123, 2.829, 0.667], [9.653, 7.343, 2.27], [5.119, 1.186, 9.431], [1.425, 0.251, 2.241], [2.963, 4.862, 6.873], [2.234, 1.869, 10.05], [8.962, 1.228, 2.195]], "Si": [[0.968, 6.999, 2.058], [7.897, 3.128, 6.971]]}}, "structure_relaxed_by_dft": {"cubic_cell_side_angstrom": 10.28, "positions_angstrom": {"Al": [[5.141, 8.823, 5.06], [5.41, 5.473, 8.501], [7.707, 4.304, 10.014], [0.112, 7.046, 6.934], [4.456, 8.149, 7.956], [1.697, 9.579, 8.301], [7.597, 0.638, 3.142], [6.975, 9.218, 9.67], [0.755, 2.087, 9.174], [0.548, 2.677, 5.93], [8.417, 6.01, 2.24], [4.348, 10.122, 10.188], [5.696, 2.747, 1.822], [4.972, 4.64, 4.027], [7.047, 6.273, 5.666], [9.076, 0.465, 5.761], [8.965, 4.622, 4.457], [1.699, 4.654, 8.04], [3.116, 0.81, 5.747], [3.486, 3.478, 5.874], [5.201, 2.138, 7.993], [1.332, 9.029, 5.227], [2.502, 1.569, 1.495], [7.465, 8.2, 7.217], [5.559, 5.774, 1.338], [6.031, 8.44, 2.219], [0.298, 1.324, 2.993], [2.88, 9.387, 2.776], [8.487, 1.681, 0.538], [9.333, 9.592, 8.702], [6.004, 1.638, 5.054], [2.878, 6.31, 10.236]], "Mg": [[3.606, 3.232, 9.917], [3.206, 6.391, 5.571], [0.043, 4.062, 1.356], [8.585, 8.16, 4.098], [1.659, 4.113, 3.648], [9.862, 6.792, 9.635]], "O": [[4.68, 8.642, 3.326], [5.712, 9.071, 0.57], [0.385, 5.77, 8.087], [4.053, 6.66, 8.84], [2.328, 4.713, 9.698], [8.49, 9.776, 7.173], [6.375, 6.409, 7.383], [4.069, 8.072, 6.265], [2.229, 2.395, 5.196], [9.181, 2.13, 6.746], [0.403, 8.342, 8.224], [0.248, 4.23, 5.106], [8.304, 8.125, 9.193], [6.039, 8.925, 8.191], [3.989, 6.397, 1.261], [7.44, 9.242, 2.844], [6.572, 2.136, 6.861], [8.895, 5.406, 0.478], [7.897, 3.868, 8.368], [6.797, 6.85, 1.95], [7.619, 0.866, 4.863], [1.916, 7.922, 2.963], [7.787, 4.228, 5.745], [8.692, 7.029, 6.549], [8.208, 6.221, 4.167], [2.615, 9.945, 4.427], [3.787, 1.985, 6.986], [4.895, 0.3, 5.388], [4.925, 3.786, 8.535], [1.138, 5.416, 2.304], [1.848, 10.131, 6.664], [6.154, 1.611, 3.055], [5.727, 4.413, 2.456], [3.617, 0.057, 1.445], [6.251, 5.331, 10.077], [6.794, 8.244, 5.483], [3.991, 2.68, 1.475], [8.15, 0.258, 9.857], [10.217, 1.482, 4.694], [9.757, 2.722, 10.215], [1.082, 3.014, 7.701], [8.866, 4.296, 2.747], [9.893, 9.304, 4.95], [1.22, 2.711, 2.328], [5.495, 6.009, 4.876], [1.396, 7.347, 5.78], [5.063, 3.148, 4.973], [1.341, 7.17, 0.418], [3.268, 4.771, 4.369], [3.332, 9.249, 8.944], [0.437, 0.383, 8.949], [7.121, 2.83, 0.666], [9.651, 7.343, 2.277], [5.123, 1.177, 9.426], [1.418, 0.245, 2.239], [2.967, 4.862, 6.866], [2.235, 1.867, 10.042], [8.954, 1.225, 2.193]], "Si": [[0.972, 6.997, 2.056], [7.896, 3.122, 6.97]]}}, "run_times": ["melt and quench on the learned potential PET-MAD-S 1.6 (with VASP's single points, to correct its pressure), 6 runs (98 atoms): 4,483 to 6,555 s each on 4 vCPUs (AMD EPYC).", "r²SCAN+rVV10 relaxation in VASP, 6 runs (98 atoms): 171 to 435 s each on 16 vCPUs (AMD EPYC, Intel Xeon).", "r²SCAN response to a field in VASP, 4 runs (98 atoms): 378 to 953 s each on 16 vCPUs (AMD EPYC, Intel Xeon).", "r²SCAN+rVV10 force constants in VASP, 4 runs (98 atoms): 322 to 753 s each on 16 vCPUs (AMD EPYC, Intel Xeon).", "r²SCAN+rVV10 elastic constants in VASP, 5 runs (98 atoms): 548 to 1,049 s each on 16 vCPUs (AMD EPYC, Intel Xeon).", "HSE06 levels in VASP, 4 runs (98 atoms): 70 to 149 s each on 16 vCPUs (AMD EPYC, Intel Xeon).", "r²SCAN optical spectrum in VASP, 4 runs (98 atoms): 232 to 428 s each on 16 vCPUs (AMD EPYC, Intel Xeon).", "r²SCAN+rVV10 elastic constants in VASP, with no result: 816 s on 16 vCPUs (Intel Xeon)."]}